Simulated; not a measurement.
{"series": "Rh(C2H4)2(acac)* + H* → Rh(C2H4)2* + Hacac* (Hacac is acetylacetone (enol), C5H8O2) (acac is acetylacetonate, C5H7O2) on Rh(211)", "what_changes": "the layer that covers the face", "about": "These values are gathered from the members' own records, and the series may have further members that aren't given here. A pair of members is compared in the methods that have both. The methods disagree on it if two put it in opposite orders, each by more than any stated margin, and it's otherwise too close to tell if one is within that margin. Signs are counted likewise. A percentage is null where the mean size is within the margin. Agreement between methods doesn't show that they're right.", "quantities": [{"quantity": "the top above the reactants, in eV", "methods_and_checks": ["Plane-wave PAW DFT. rev-vdW-DF2 made the structures and vibrations, from starts that learned potentials proposed, and r²SCAN+rVV10, optB88-vdW and RPBE are single points on those structures. optB88-vdW is close kin to rev-vdW-DF2, so their agreement shows little. RPBE has no dispersion, so it binds large fragments too weakly, to the slab and to each other. A star marks what is adsorbed. Energies are electronic, with no zero-point energy unless they say so. PET-MAD ran with D3 dispersion. A covered cell keeps its whole layer, and no barrier to getting through that is counted. Against 15 barriers of small molecules on Ru, Rh, Ir and NiAl, derived from measurements (three are those of functionals that match molecular beams, one of them RPBE), the mean absolute error was 0.41 eV (46% of the mean size) in rev-vdW-DF2, 0.50 (55%) in r²SCAN+rVV10, 0.35 (39%) in optB88-vdW and 0.16 (18%) in RPBE. On average rev-vdW-DF2 put the 7 from the gas 0.56 eV (77%) too low, the 5 splittings on the surface 0.29 eV (31%) too low and the 3 recombinations 0.28 eV (22%) too high. In rev-vdW-DF2, 29 differences between them of over 0.2 eV (0.87 on average) were 58% off, and 86% had the right sign. So rev-vdW-DF2 missed our pass mark (0.2 eV and 25%, with differences under 50% off and 85% right in sign). RPBE met it. Trends between faces are barely tested. No measured case had a halogen, a precursor or a large ligand, or was on Mo or a silicide. That check is of clean faces. Among spectators only two values were checked, water's binding among O on Ru and CO's barrier to burning among O on Rh (with 0.44 of a layer, against the measured 0.5), and the mean absolute error was 0.18 eV (20% of the mean size) in rev-vdW-DF2, 0.33 (37%) in r²SCAN+rVV10, 0.18 (21%) in optB88-vdW and 0.27 (30%) in RPBE. These are too few for a pass."], "members": [{"member": "none", "note": "On the lowest proposed path DFT couldn't converge this step's saddle, so the barrier is only an estimate, which may be too high or too low.", "r²SCAN+rVV10": 1.47, "optB88-vdW": 1.38, "RPBE": 1.33}, {"member": "H*, 20 in the cell, or 11.2 a nm²", "note": "On the lowest proposed path DFT couldn't converge this step's saddle, so the barrier is only an estimate, which may be too high or too low. Its own record lists doubts.", "rev-vdW-DF2": 1.17, "r²SCAN+rVV10": 1.45, "optB88-vdW": 1.16, "RPBE": 1.0}]}]}